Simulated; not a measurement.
{"formula": "NiRh2Zn", "space_group": "P4/mmm", "property": "band gap", "method": {"name": "HSE06, without phonons or spin–orbit coupling", "program": "dft", "known_error": "In our tests HSE06 closed several narrow gaps, of up to 0.3 eV, and an optical one of 0.75 eV. A zero can also be false where the real crystal has a lower symmetry."}, "notes": ["The remaining notes are on the crystal's structure and ground state.", "r²SCAN can give a metal moments that are too large, or that the real one lacks, and can choose the wrong order."], "structure": {"cell": {"a": 4.146, "c": 2.982}, "sites": [["Ni", "1a", 0, 0, 0], ["Rh", "2e", 0, 0.5, 0.5], ["Zn", "1c", 0.5, 0.5, 0]], "relaxed_in": "r²SCAN", "starting_structure": "a calculated one from the Alexandria database"}, "values": {"band_gap_eV": 0.0}, "ground_state": {"method": "r²SCAN", "program": "dft", "energy_above_hull_meV_per_atom": 50, "band_gap_eV": 0.0, "magnetic_order": "antiferromagnetic"}, "notes_on_the_results": {"notes": ["The remaining notes are on the crystal's structure and ground state.", "Another structure of this formula, one built by analogy with a form of FeRh₂Zn, in space group Fm-3m, lies 21 meV per atom below the crystal."]}, "run_times": {"this_property": ["HSE06 single point with band energies (8 atoms, 225 k-points, bands at 12 k-points, spin-polarised): 16 min on 16 vCPUs (Intel Xeon).", "HSE06 single point (8 atoms, 225 k-points, spin-polarised): 8.2 min on 16 vCPUs (Intel Xeon).", "Together these used 6.4 vCPU-hours."]}}